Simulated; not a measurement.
{"material": "amorphous SiO₂/largely crystalline HfO₂ with an oxide layer of 75% Zr and 25% Pm", "family": "dipole layers between amorphous silica and largely crystalline hafnia", "design": {"dopant": "Zr", "codopant": "Pm", "share": 25}, "added_cations_1e14_per_cm2": {"Pm": 1.81, "Zr": 5.44}, "method": "Learned potentials made this structure. NEP89 quenched the two films, and PET-MAD relaxed them, and then, with every mass set to 25 u, melted the middle of the stack at 5000 K, held it at 3200 K for 4.5 ps, cooled it to 1400 K in 9 ps and then to 100 K, and relaxed it. r²SCAN in our DFT code at 500 eV (PAW, Γ point, dipole correction) then relaxed it for up to 12 steps, towards 0.12 eV/Å. Atoms tagged 0 stayed where the potentials put them, and those tagged 2 moved as one body. The undoped stacks' and crystalline oxides' values were calculated beforehand in our DFT code, with the same PAW files. A threshold shift is the vacuum step of a blank, which is the same stack with a layer of HfO₂, less this stack's. The learned potential is poor for open 4f shells, so it melted La in place of Pm, and only the DFT relaxation tells the two apart. There Pm is trivalent, with its 4f electrons held in the core, so their levels are left out of the gap.", "check_against_measurements": "This method missed its check: for six elements, differences between mean shifts were 0.32 V off, where 0.25 was allowed and predicting no change gives 0.44. That supports a large change's direction, and not its size. The other quantities are unchecked. No measured shift was compared for Pm. No measured shift was compared for Zr.", "limits": "There is no silicon channel, gate metal or fixed charge, and the layer was put at the interface by hand. The potentials have no explicit long-range electrostatics. PET-MAD's energies favour large dipoles more than r²SCAN's do, so it probably exaggerates differences between layers. The slab's free faces can set its gap. The melt's height is fixed by an assumed volume for each oxide, which the added thickness mostly repeats.", "note": "This is one small glass. Its step scatters from glass to glass by 0.6 to 1.2 V, depending on the layer, so only the mean of many is a prediction. A state's shares are as our DFT code divides it among the atoms, and another division would give other shares.", "caution": "Some of these results are doubtful; see the notes after them.", "zero_of_the_shifts": "The blank only adds HfO₂ to HfO₂, which should shift nothing, yet its vacuum step lies 0.26 ± 0.05 V from that of the stack with no layer, for an unknown cause. So the zero of these shifts is unsure by about that much, and those from the blank were mostly more negative than the measured ones. This layer's mean shift is negative from the blank and positive from the stack with no layer, so the calculation doesn't show which way it moves a threshold.", "threshold_shift_of_all_cells_V": {"mean": -0.224, "standard_error": 0.069, "cells": 126, "mean_from_the_stack_with_no_layer": 0.037}, "r2SCAN": {"vacuum_step_hafnia_less_silica_eV": -3.58, "slab_gap_eV": 2.595, "highest_filled_state_shares": {"Si": 0.03, "O": 0.95, "Hf": 0.0, "Pm": 0.01, "Zr": 0.0}, "lowest_empty_state_shares": {"Si": 0.0, "O": 0.4, "Hf": 0.59, "Pm": 0.0, "Zr": 0.01}, "threshold_shift_V": 1.954, "largest_force_left_eV_per_angstrom": 0.118, "dopants": {"Pm": {"effective_coordination_number": 4.48, "oxygen_bond_angstrom": 2.287, "share_of_its_oxygens_on_Si": 0.5, "share_of_its_oxygens_on_Hf": 0.5}, "Zr": {"effective_coordination_number": 4.48, "oxygen_bond_angstrom": 2.033, "share_of_its_oxygens_on_Si": 0.44, "share_of_its_oxygens_on_Hf": 0.52}}, "Si_O_Si_bridges": 38, "oxygens_on_one_Si": 21, "O_O_bonds": 0}, "structure_from_the_learned_potentials": {"cell_angstrom": [10.5, 10.5, 29.0], "elements": "Si Si O O Si O O Si O Si Si Si O O O O Si Si O O O O Si O O O O O Si O Si O O O O O Si O Si O Si O O O O O O O O O Si O Si Si Si Si O Si O O O O O Si Si O O O O O O Si O O O O O O Hf O O O O O Hf O O Hf O Hf O O Hf O O O Hf Hf O Hf Hf O O Hf O O O O Hf Hf O Hf Hf Hf O O O O Hf O O O O O O O Hf O Hf Hf O O Hf O O O O Hf Hf Hf O Hf O O O O O O O O Pm O Pm Zr O O O Zr Zr O Zr O O O O Zr Zr", "tags": "10011110111001011101001010100101101010011100011111101000111000010011101011221221211222222111112112122221121222212121111222111111212221212121112211111111111111111111111", "positions_angstrom": [[8.156, 5.924, 14.024], [10.06, 7.42, 6.25], [2.42, 7.739, 7.388], [3.84, 8.026, 9.655], [10.324, 10.196, 16.216], [0.764, 3.493, 9.423], [5.824, 6.128, 9.538], [6.4, 3.985, 6.796], [5.797, 10.192, 10.373], [3.494, 0.905, 11.784], [6.394, 0.496, 18.951], [7.18, 6.887, 5.943], [9.618, 8.591, 7.302], [7.614, 1.005, 20.085], [2.889, 2.609, 8.312], [0.54, 9.768, 10.111], [0.682, 4.03, 10.948], [7.059, 5.01, 9.488], [6.654, 5.325, 5.854], [2.009, 4.0, 11.909], [2.307, 5.9, 5.592], [6.117, 7.909, 5.213], [5.06, 3.469, 11.116], [0.992, 3.598, 6.786], [4.768, 4.047, 12.633], [8.722, 7.001, 5.384], [9.599, 7.875, 11.259], [6.251, 1.048, 8.36], [8.091, 9.01, 7.666], [3.839, 6.324, 11.472], [3.432, 8.661, 8.238], [2.502, 0.831, 10.494], [9.584, 10.13, 12.555], [0.709, 1.144, 8.234], [6.578, 3.873, 10.616], [4.889, 4.062, 7.366], [9.387, 6.277, 11.166], [2.571, 5.163, 8.067], [4.986, 8.916, 5.838], [5.504, 4.642, 16.469], [1.613, 0.198, 9.288], [0.324, 5.622, 10.856], [0.806, 8.001, 5.346], [0.138, 6.085, 7.01], [6.625, 2.439, 6.215], [0.072, 6.086, 18.203], [7.922, 1.351, 10.456], [8.774, 5.692, 12.552], [2.662, 1.399, 13.052], [8.373, 5.794, 9.982], [4.868, 7.077, 10.493], [2.778, 10.134, 8.231], [0.034, 9.187, 11.575], [1.266, 2.675, 8.121], [3.678, 4.028, 8.432], [6.469, 0.862, 6.735], [4.124, 4.103, 9.969], [5.7, 9.522, 11.819], [6.911, 10.0, 12.783], [7.447, 4.266, 7.995], [7.717, 10.283, 6.679], [4.834, 8.659, 7.444], [3.55, 8.438, 5.151], [7.038, 0.36, 9.611], [1.484, 5.181, 6.841], [7.299, 7.582, 7.429], [10.039, 3.199, 11.658], [7.935, 9.563, 9.146], [8.913, 0.347, 15.757], [5.354, 0.035, 5.81], [5.802, 7.925, 11.528], [2.321, 7.546, 5.773], [10.269, 4.345, 19.951], [6.641, 5.403, 14.05], [3.595, 4.391, 23.798], [6.04, 7.885, 23.845], [8.214, 3.429, 17.757], [6.36, 6.133, 22.033], [7.477, 0.886, 22.313], [7.583, 9.761, 18.445], [3.639, 6.13, 21.837], [2.091, 7.563, 16.419], [0.994, 4.126, 16.41], [8.894, 9.633, 21.836], [7.478, 4.384, 22.319], [8.848, 7.886, 23.794], [3.594, 0.886, 23.788], [2.228, 7.882, 22.315], [6.035, 0.881, 23.838], [5.539, 3.844, 14.563], [4.728, 2.004, 15.239], [5.051, 7.843, 20.108], [3.797, 9.616, 19.758], [1.092, 0.718, 16.406], [8.842, 0.888, 23.79], [2.52, 7.725, 20.027], [6.416, 7.996, 18.648], [10.142, 6.133, 23.422], [10.268, 7.953, 19.82], [2.229, 4.385, 22.319], [4.893, 9.631, 23.417], [6.359, 2.636, 22.031], [1.114, 9.634, 22.035], [1.206, 4.311, 18.408], [5.28, 9.731, 18.365], [6.039, 4.38, 23.849], [2.67, 5.804, 18.09], [8.887, 2.639, 21.837], [4.891, 6.132, 23.425], [2.225, 0.885, 22.318], [3.638, 2.641, 21.839], [6.643, 4.584, 18.09], [7.48, 7.883, 22.319], [9.051, 2.741, 19.625], [1.11, 6.133, 22.028], [10.233, 0.828, 19.874], [8.954, 5.114, 15.181], [7.716, 4.395, 20.117], [1.269, 0.922, 18.493], [8.846, 4.391, 23.795], [3.642, 9.631, 21.833], [1.108, 2.634, 22.028], [6.612, 9.77, 15.361], [2.375, 9.652, 18.366], [7.242, 2.614, 14.724], [2.61, 2.55, 18.23], [3.712, 6.21, 16.186], [7.653, 6.321, 18.217], [10.141, 9.633, 23.424], [3.905, 6.109, 19.688], [0.79, 7.881, 23.845], [0.784, 0.885, 23.846], [4.89, 2.634, 23.424], [2.575, 4.364, 20.19], [0.789, 4.381, 23.845], [1.335, 6.281, 13.708], [3.598, 7.884, 23.787], [3.867, 2.647, 19.79], [10.14, 2.634, 23.422], [9.147, 6.136, 19.705], [5.072, 0.955, 19.948], [9.161, 9.622, 19.722], [6.364, 9.632, 22.025], [8.888, 6.136, 21.836], [4.217, 10.012, 12.297], [10.303, 2.478, 14.505], [6.313, 1.626, 17.795], [10.33, 9.574, 17.798], [0.068, 9.033, 15.127], [4.743, 1.908, 11.344], [2.169, 2.385, 14.892], [1.324, 8.824, 12.495], [8.601, 1.915, 12.47], [9.632, 3.473, 15.967], [10.49, 2.56, 18.144], [2.539, 0.903, 20.206], [4.982, 6.767, 17.825], [2.977, 5.394, 12.908], [1.291, 7.776, 18.274], [5.048, 4.306, 19.382], [6.404, 1.118, 15.82], [3.706, 7.234, 14.495], [8.246, 7.503, 14.352], [7.766, 7.883, 20.21], [3.501, 4.611, 14.867], [8.266, 9.399, 14.18], [1.769, 8.037, 14.266]]}, "structure_after_r2SCAN": {"cell_angstrom": [10.5, 10.5, 29.0], "elements": "Si Si O O Si O O Si O Si Si Si O O O O Si Si O O O O Si O O O O O Si O Si O O O O O Si O Si O Si O O O O O O O O O Si O Si Si Si Si O Si O O O O O Si Si O O O O O O Si O O O O O O Hf O O O O O Hf O O Hf O Hf O O Hf O O O Hf Hf O Hf Hf O O Hf O O O O Hf Hf O Hf Hf Hf O O O O Hf O O O O O O O Hf O Hf Hf O O Hf O O O O Hf Hf Hf O Hf O O O O O O O O Pm O Pm Zr O O O Zr Zr O Zr O O O O Zr Zr", "tags": "10011110111001011101001010100101101010011100011111101000111000010011101011221221211222222111112112122221121222212121111222111111212221212121112211111111111111111111111", "positions_angstrom": [[8.073, 5.825, 13.969], [10.06, 7.42, 6.25], [2.42, 7.739, 7.388], [3.827, 8.024, 9.655], [10.288, 10.116, 15.966], [0.709, 3.478, 9.4], [5.79, 6.089, 9.517], [6.4, 3.985, 6.796], [5.752, 10.077, 10.308], [3.451, 0.853, 11.734], [6.318, 0.402, 18.689], [7.18, 6.887, 5.943], [9.618, 8.591, 7.302], [7.535, 0.91, 19.831], [2.889, 2.609, 8.312], [0.491, 9.73, 10.016], [0.556, 3.996, 10.91], [7.038, 4.984, 9.468], [6.654, 5.325, 5.854], [1.881, 3.863, 11.866], [2.307, 5.9, 5.592], [6.117, 7.909, 5.213], [5.058, 3.374, 11.035], [0.992, 3.598, 6.786], [4.707, 3.968, 12.528], [8.722, 7.001, 5.384], [9.539, 7.861, 11.21], [6.251, 1.048, 8.36], [8.091, 9.01, 7.666], [3.754, 6.259, 11.376], [3.432, 8.661, 8.238], [2.426, 0.804, 10.486], [9.546, 10.082, 12.472], [0.709, 1.144, 8.234], [6.556, 3.824, 10.564], [4.889, 4.062, 7.366], [9.357, 6.26, 11.122], [2.571, 5.163, 8.067], [4.986, 8.916, 5.838], [5.435, 4.512, 16.283], [1.589, 0.174, 9.245], [0.302, 5.613, 10.832], [0.806, 8.001, 5.346], [0.138, 6.085, 7.01], [6.625, 2.439, 6.215], [0.011, 5.987, 17.96], [7.782, 1.302, 10.551], [8.753, 5.738, 12.527], [2.645, 1.347, 13.013], [8.339, 5.779, 9.963], [4.826, 7.029, 10.458], [2.778, 10.134, 8.231], [-0.008, 9.161, 11.467], [1.266, 2.675, 8.121], [3.678, 4.028, 8.432], [6.469, 0.862, 6.735], [4.091, 4.069, 9.97], [5.633, 9.448, 11.765], [6.829, 9.944, 12.758], [7.447, 4.266, 7.995], [7.717, 10.283, 6.679], [4.834, 8.659, 7.444], [3.55, 8.438, 5.151], [6.994, 0.322, 9.611], [1.484, 5.181, 6.841], [7.299, 7.582, 7.429], [9.826, 3.275, 11.58], [7.951, 9.573, 9.148], [8.869, 0.273, 15.534], [5.354, 0.035, 5.81], [5.74, 7.844, 11.544], [2.321, 7.546, 5.773], [10.19, 4.243, 19.699], [6.568, 5.278, 13.928], [3.52, 4.283, 23.526], [5.966, 7.778, 23.574], [8.152, 3.26, 17.539], [6.286, 6.026, 21.761], [7.402, 0.778, 22.041], [7.512, 9.682, 18.19], [3.565, 6.023, 21.565], [2.058, 7.482, 16.213], [0.947, 4.029, 16.198], [8.819, 9.525, 21.564], [7.403, 4.277, 22.047], [8.773, 7.778, 23.522], [3.519, 0.779, 23.516], [2.154, 7.775, 22.043], [5.961, 0.773, 23.566], [5.49, 3.699, 14.384], [4.638, 1.867, 15.109], [5.006, 7.745, 19.84], [3.741, 9.505, 19.491], [1.07, 0.623, 16.163], [8.767, 0.78, 23.518], [2.46, 7.617, 19.771], [6.357, 7.892, 18.349], [10.067, 6.026, 23.15], [10.194, 7.857, 19.565], [2.154, 4.277, 22.048], [4.819, 9.524, 23.145], [6.284, 2.528, 21.759], [1.039, 9.526, 21.763], [1.144, 4.219, 18.17], [5.21, 9.639, 18.101], [5.965, 4.273, 23.577], [2.605, 5.694, 17.853], [8.813, 2.531, 21.565], [4.816, 6.024, 23.153], [2.151, 0.778, 22.046], [3.564, 2.534, 21.567], [6.596, 4.43, 17.863], [7.406, 7.775, 22.047], [8.993, 2.626, 19.372], [1.035, 6.025, 21.756], [10.166, 0.722, 19.643], [8.841, 4.931, 15.088], [7.643, 4.276, 19.872], [1.204, 0.811, 18.252], [8.771, 4.283, 23.523], [3.567, 9.523, 21.561], [1.034, 2.526, 21.756], [6.569, 9.569, 15.324], [2.318, 9.549, 18.123], [7.169, 2.431, 14.449], [2.557, 2.434, 17.956], [3.669, 6.073, 15.961], [7.577, 6.188, 17.974], [10.066, 9.525, 23.152], [3.857, 6.009, 19.421], [0.716, 7.774, 23.573], [0.71, 0.778, 23.575], [4.816, 2.526, 23.152], [2.508, 4.241, 19.933], [0.714, 4.274, 23.573], [1.281, 6.234, 13.573], [3.523, 7.777, 23.515], [3.807, 2.542, 19.511], [10.065, 2.526, 23.15], [9.08, 6.046, 19.431], [5.005, 0.837, 19.712], [9.092, 9.524, 19.45], [6.29, 9.524, 21.753], [8.813, 6.028, 21.565], [4.158, 9.948, 12.245], [10.324, 2.343, 14.325], [6.215, 1.548, 17.551], [10.274, 9.519, 17.56], [0.005, 8.908, 14.936], [4.72, 1.82, 11.277], [2.16, 2.322, 14.813], [1.308, 8.803, 12.351], [8.676, 1.762, 12.458], [9.61, 3.298, 15.781], [10.441, 2.448, 17.903], [2.469, 0.808, 19.948], [4.906, 6.668, 17.588], [2.891, 5.273, 12.756], [1.234, 7.675, 18.01], [4.983, 4.199, 19.149], [6.323, 0.956, 15.585], [3.694, 7.099, 14.31], [8.117, 7.368, 14.455], [7.695, 7.784, 19.933], [3.405, 4.444, 14.722], [8.197, 9.234, 14.059], [1.765, 7.977, 14.076]]}, "notes_on_the_results": {"known_limit": "Where our DFT code holds a lanthanide's 4f shell in the core, it uses pslibrary's PAW files with an added f projector. That projector was set by agreement with VASP, so a repeat in VASP isn't wholly independent. "}, "run_times": ["melt and quench of 2 cells with the learned potential PET-MAD, 64 runs (167 atoms): 2,367 to 5,759 s each on 4 vCPUs (AMD EPYC, Intel Xeon).", "r²SCAN relaxation in our DFT code, 127 runs (167 atoms): 127 to 958 s each on 16 vCPUs (AMD EPYC, Intel Xeon).", "HSE06 single point in our DFT code, 4 runs (167 atoms): 510 to 1,216 s each on 16 vCPUs (AMD EPYC, Intel Xeon)."]}